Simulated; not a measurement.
{"formula": "Y2HfZrAs4", "space_group": "P2/m", "property": "relaxed structure and formation energy", "method": {"name": "r²SCAN", "program": "dft", "known_error": "On compounds other than oxides and halides in our tests, it missed measured formation enthalpies by 0.06 eV per atom and volumes by 1.6% on average. Its competing phases and elements may have used any of our builds. Put on one zero, their energies agreed within 0.13 meV per atom in nine of ten, but about one magnetic run in fifty ended in another state."}, "notes": ["A learned potential took the relaxation's first steps, and DFT finished it. No distortion of lower symmetry was looked for, except any that an order of spins or orbitals brings, so the crystal may be unstable against one.", "The values with spin–orbit coupling rest on a further run, with no atom moved. All the others leave it out.", "The hull is built from a list of measured and predicted phases of these elements, in the same method. Most of those were relaxed by a learned potential and then loosely by DFT, which in a few left the potential's cell as it was.", "In our tests the cohesive energies of 22 transition metals missed by 0.4 eV per atom on average, and a compound carries its elements' errors in proportion.", "The states at the Fermi level are averaged over about 0.1 eV.", "A label such as Y1 counts that element's sites, in the structure's order.", "Our list of phases has no other structure of this formula, so none was compared."], "values": {"formation_energy_eV_per_atom": -1.506, "energy_above_hull_meV_per_atom": 22, "cohesive_energy_eV_per_atom": 5.48, "band_gap_eV": 0.0, "states_at_fermi_level_per_eV_per_atom": 0.41, "unenhanced_sommerfeld_coefficient_mJ_per_K2_per_mol_of_atoms": 0.97, "density_g_per_cm3": 7.04, "volume_Å3_per_atom": 22.05, "magnetic_order": "none", "formation_energy_with_spin_orbit_eV_per_atom": -1.506, "band_gap_with_spin_orbit_eV": 0.0, "states_at_fermi_level_with_spin_orbit_per_eV_per_atom": 0.41, "dimensions_of_bonding": 3, "is_polar": false, "nearest_neighbours_Å": {"Hf–As": 2.74, "Zr–As": 2.75, "Y–As": 2.86}, "neighbours": {"Y1": "6 As at 2.86 Å [YAs₆ octahedron, angles 87 to 93°]", "Y2": "6 As at 2.87 Å [YAs₆ octahedron, angles 87 to 93°]", "Hf": "6 As at 2.74 Å [HfAs₆ octahedron]", "Zr": "6 As at 2.75 Å [ZrAs₆ octahedron]", "As1": "2 Hf at 2.74 Å, 1 Zr at 2.75 Å and 3 Y (1 at 2.86 and 2 at 2.87 Å)", "As2": "1 Hf at 2.74 Å, 2 Zr at 2.75 Å and 3 Y (2 at 2.86 and 1 at 2.87 Å)"}, "shortest_distances_of_other_pairs_Å": {"Y–Y": 3.95, "Hf–Hf": 3.95, "Zr–Zr": 3.95, "Hf–Zr": 3.95, "Y–Hf": 3.98, "Y–Zr": 3.98}, "lowest_mixture_of_other_formulas": [{"formula": "YAs", "space_group": "Fm-3m", "share_of_atoms": 0.5, "formation_energy_eV_per_atom": -1.816, "structure_is_from": "the Materials Project"}, {"formula": "HfAs", "space_group": "P6_3/mmc", "share_of_atoms": 0.25, "formation_energy_eV_per_atom": -1.151, "structure_is_from": "the Materials Project"}, {"formula": "ZrAs", "space_group": "P6_3/mmc", "share_of_atoms": 0.25, "formation_energy_eV_per_atom": -1.332, "structure_is_from": "the Materials Project"}], "energy_above_that_mixture_meV_per_atom": 22}, "structure": {"cell": {"a": 6.845, "b": 3.951, "c": 6.907, "beta": 109.25}, "sites": [["Y", "1a", 0, 0, 0], ["Y", "1e", 0.5, 0.5, 0], ["Hf", "1f", 0, 0.5, 0.5], ["Zr", "1g", 0.5, 0, 0.5], ["As", "2m", 0.2424, 0, 0.7334], ["As", "2n", 0.2529, 0.5, 0.265]], "relaxed_in": "r²SCAN", "before_relaxation": {"source": "a calculated one from the Alexandria database", "space_group": "P2/m", "cell": {"a": 6.867, "b": 3.96, "c": 6.936, "beta": 109.32}, "sites": [["Y", "1a", 0, 0, 0], ["Y", "1e", 0.5, 0.5, 0], ["Hf", "1f", 0, 0.5, 0.5], ["Zr", "1g", 0.5, 0, 0.5], ["As", "2m", 0.2423, 0, 0.7336], ["As", "2n", 0.2527, 0.5, 0.2647]]}}, "notes_on_the_results": {"notes": ["Through its 6 As, Y1 shares edges with 6 Y, 4 Hf and 2 Zr, and corners with 6 Zr. Through its 6 As, Y2 shares edges with 6 Y, 2 Hf and 4 Zr, and corners with 6 Hf. Through its 6 As, Hf shares edges with 6 Y, 2 Hf and 4 Zr, and corners with 6 Y. Through its 6 As, Zr shares edges with 6 Y, 4 Hf and 2 Zr, and corners with 6 Y.", "The formation energy is relative to hcp Y (ferromagnetic in r²SCAN, unlike the real metal; the moments lower that metal by about 40 meV per Y atom), hcp Hf, ω-Zr (lower in r²SCAN than its usual form) and black As (not its usual form).", "No lower state came from starting with parallel or opposed spins."]}, "run_times": {"relaxation_and_ground_state": ["The learned potential PET-MAD, first guess at the structure, which DFT may not use (8 atoms): 15 s on 4 vCPUs (AMD EPYC).", "r²SCAN single point, 6 runs (8 atoms): from 13 s (210 k-points, light settings) to 16 s (200 k-points, light settings) on 4 vCPUs, summing to 88 s.", "r²SCAN single point, 8 runs: from 8 s (8 atoms, 225 k-points, spin-polarised, light settings) to 20 s (16 atoms, 120 k-points, spin-polarised, light settings) on 16 vCPUs (AMD EPYC), summing to 1.7 min.", "r²SCAN relaxation, 2 runs (8 atoms, 4 steps): 9 s (240 k-points) and 18 s (490 k-points) on 16 vCPUs (AMD EPYC).", "r²SCAN single point with band energies (8 atoms, 250 k-points, bands at 366 k-points): 15 s on 16 vCPUs (AMD EPYC).", "r²SCAN single point with density of states (8 atoms, 120 k-points, 960-point k-mesh for the density of states): 8 s on 16 vCPUs (AMD EPYC).", "r²SCAN+SOC single point with density of states (8 atoms, 120 k-points, 960-point k-mesh for the density of states): 38 s on 16 vCPUs (AMD EPYC).", "Together these used 57 vCPU-minutes."]}}